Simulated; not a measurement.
{"formula": "LiPu3Cl8", "space_group": "R-3m", "property": "magnetic ground state among collinear orders", "method": {"name": "r²SCAN+rVV10", "program": "dft", "known_error": "On compounds of Ce, Yb and the actinides in our tests, it told rightly whether a magnet has a net moment or is an antiferromagnet in 29 of 41, and gave moments to 30 of 43 that have no magnetic order."}, "notes": ["The moments are spins alone, and a site's is that within a sphere whose radius is about 0.4 of its atom's shortest bond.", "The values with spin–orbit coupling rest on a further run, with no atom moved and the spins started along c. All the others leave it out. A small change in an actinide's spin doesn't show that the coupling matters little.", "The polarisation is averaged over about 0.1 eV.", "A partly filled 5f shell has several states in r²SCAN, and a calculation can end in one that is up to 0.1 eV per atom above the lowest, with another gap and another ranking of the magnetic orders. In our tests, r²SCAN's volumes for metals with moments on plutonium ran from 6% too small to 10% too large. In our tests, r²SCAN put plutonium's dihalides, Pu₂Cl₅ and Pu₂Br₅ 50 to 150 meV per atom below mixtures of the metal and the trihalide. That is doubtful, since a study of the phase diagram of Pu and PuCl₃ found no lower chloride (Los Alamos report LADC-5728).", "The moments on plutonium are the spins alone, without the orbital moment, which opposes the spin and is usually as large or larger. The real moments on plutonium, and their order, may be quite different, and in many such metals they vanish. With five 5f electrons plutonium's real moment is about 1 μB at most, and with six it is zero, so a larger spin here doesn't mean a larger real moment.", "Without a U, r²SCAN+rVV10 can turn an insulating oxide or halide with moments into a metal.", "r²SCAN+rVV10 can give a metal moments that are too large, or that the real one lacks, and can choose the wrong order."], "caution": "Some of these results are doubtful; see the notes after them.", "structure": {"cell": {"a": 9.462, "c": 11.826}, "sites": [["Li", "3a", 0, 0, 0], ["Pu", "9e", 0.5, 0, 0], ["Cl", "6c", 0, 0, 0.2529], ["Cl", "18h", 0.1637, 0.8363, 0.0847]], "relaxed_in": "r²SCAN+rVV10", "starting_structure": "a calculated one from the Alexandria database"}, "values": {"magnetic_order": "ferromagnetic", "kind_of_order_is_decided_in_this_method": true, "net_moment_μB_per_formula_unit": 17.0, "magnetisation_T": 0.65, "site_moments_μB": {"Pu": 5.28}, "spin_polarisation_at_fermi_level_percent": 100, "whole_band_gap_of_the_insulating_spin_eV": 5.14, "with_spin_orbit": {"sizes_of_spin_moments_μB": {"Pu": 5.13}, "net_spin_moment_μB_per_formula_unit": 16.6}, "without_it_on_the_same_k_points": {"sizes_of_spin_moments_μB": {"Pu": 5.28}, "net_spin_moment_μB_per_formula_unit": 17.0}, "list_of_orders": [{"order": "parallel spins", "energy_meV_per_magnetic_atom": 0}, {"order": "spins opposed in none of the Pu–Pu pairs at 4.73 Å, all at 4.80 Å and all at 6.74 Å", "energy_meV_per_magnetic_atom": 6.9}, {"order": "spins opposed in 2/3 of the Pu–Pu pairs at 4.73 Å, 1/3 at 4.80 Å and 2/3 at 6.74 Å", "energy_meV_per_magnetic_atom": 8.0}, {"order": "spins opposed in 2/3 of the Pu–Pu pairs at 4.73 Å, 1/3 at 4.80 Å and all at 6.74 Å", "energy_meV_per_magnetic_atom": 9.2}]}, "ground_state": {"method": "r²SCAN+rVV10", "program": "dft", "energy_above_hull_meV_per_atom": 37}, "notes_on_the_results": {"notes": ["By their coarse meshes of k-points, the list's energies can be several meV off.", "The crystal's relaxation moved far from the starting structure.", "The crystal's strongest bonds, judged by their lengths, formed layers before its relaxation, and now form a three-dimensional network.", "This is the lowest state found from 11 collinear starts. The list's distances and energies, per Pu, are from rougher runs with fewer k-points, on the structure relaxed from parallel spins. With the two compared states relaxed and with the full k-points, the best other state lies 6.6 meV per Pu higher. The list leaves out further states, from +9.8 up.", "The ground state's Fermi level lies less than 0.1 eV below a gap of about 0.4 eV, with 1 hole between them for every 12 atoms. It is a half-metal, with its gap in the minority spin. DFT can miss strong correlation in the 5f bands of plutonium, so the real states at the Fermi level may be quite different."]}}